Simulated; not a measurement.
{"material": "amorphous SiO₂/largely crystalline HfO₂ with an oxide layer of 75% Ti and 25% Ga", "family": "dipole layers between amorphous silica and largely crystalline hafnia", "design": {"dopant": "Ga", "codopant": "Ti", "share": 75}, "added_cations_1e14_per_cm2": {"Ga": 1.81, "Ti": 5.44}, "method": "Learned potentials made this structure. NEP89 quenched the two films, and PET-MAD relaxed them, and then, with every mass set to 25 u, melted the middle of the stack at 5000 K, held it at 3200 K for 4.5 ps, cooled it to 1400 K in 9 ps and then to 100 K, and relaxed it. r²SCAN at 500 eV (PAW, Γ point, dipole correction) then relaxed it for up to 12 steps, towards 0.12 eV/Å. Atoms tagged 0 stayed where the potentials put them, and those tagged 2 moved as one body. The undoped stacks' and crystalline oxides' values were calculated beforehand in the DFT code, with the same PAW files. A threshold shift is the vacuum step of a blank, which is the same stack with a layer of HfO₂, less this stack's.", "check_against_measurements": "This method missed its check: for six elements, differences between mean shifts were 0.32 V off, where 0.25 was allowed and predicting no change gives 0.44. That supports a large change's direction, and not its size. The other quantities are unchecked. No measured shift was compared for Ga. Measured with Ti alone, in other stacks: about +0.25 V for 1 nm of its oxide (Maeng et al., Applied Physics Letters 96, 082905, 2010).", "limits": "There is no silicon channel, gate metal or fixed charge, and the layer was put at the interface by hand. The potentials have no explicit long-range electrostatics. PET-MAD's energies favour large dipoles more than r²SCAN's do, so it probably exaggerates differences between layers. The slab's free faces can set its gap. The melt's height is fixed by an assumed volume for each oxide, which the added thickness mostly repeats.", "note": "This is one small glass. Its step scatters from glass to glass by 0.6 to 1.2 V, depending on the layer, so only the mean of many is a prediction. A state's shares are as the DFT code divides it among the atoms, and another division would give other shares.", "zero_of_the_shifts": "The blank only adds HfO₂ to HfO₂, which should shift nothing, yet its vacuum step lies 0.26 ± 0.05 V from that of the stack with no layer, for an unknown cause. So the zero of these shifts is unsure by about that much, and those from the blank were mostly more negative than the measured ones.", "threshold_shift_of_all_cells_V": {"mean": 0.003, "standard_error": 0.065, "cells": 126, "mean_from_the_stack_with_no_layer": 0.259}, "r2SCAN": {"vacuum_step_hafnia_less_silica_eV": -1.851, "slab_gap_eV": 3.508, "highest_filled_state_shares": {"O": 0.95, "Si": 0.0, "Hf": 0.04, "Ti": 0.0, "Ga": 0.0}, "lowest_empty_state_shares": {"O": 0.2, "Si": 0.0, "Hf": 0.05, "Ti": 0.75, "Ga": 0.0}, "threshold_shift_V": 0.211, "largest_force_left_eV_per_angstrom": 0.091, "dopants": {"Ga": {"effective_coordination_number": 4.25, "oxygen_bond_angstrom": 1.867, "share_of_its_oxygens_on_Si": 0.25, "share_of_its_oxygens_on_Hf": 0.62}, "Ti": {"effective_coordination_number": 4.24, "oxygen_bond_angstrom": 1.86, "share_of_its_oxygens_on_Si": 0.2, "share_of_its_oxygens_on_Hf": 0.72}}, "Si_O_Si_bridges": 44, "oxygens_on_one_Si": 8, "O_O_bonds": 0}, "HSE06_on_that_structure": {"vacuum_step_hafnia_less_silica_eV": -2.019, "slab_gap_eV": 4.829}, "structure_from_the_learned_potentials": {"cell_angstrom": [10.5, 10.5, 29.0], "elements": "O O Si O Si O Si O O O O Si O Si O O Si O O O O O O Si O O O O Si O O O Si Si Si O O Si O O Si O Si O O Si Si O O Si O Si Si O Si Si O O O O O O O O O O O Si O O Si Si O O Hf Hf O O O Hf Hf O O O O Hf Hf O Hf O Hf Hf O O O O O O O Hf Hf O O O O O O O O O Hf Hf O O O Hf Hf O O Hf O Hf O O O O Hf O Hf Hf O Hf Hf O O O O O Hf O Hf O O O Ti Ga O O O O Ga Ti O O O Ti Ti Ti O O O Ti O O O O O", "tags": "00001100111011010101000000110000100001011011001110101111010001100100101011122122111212212221211121221111211112211212122221222111222112221212122111111111111111111111111", "positions_angstrom": [[2.664, 7.051, 7.591], [5.564, 3.476, 8.063], [6.219, 0.589, 7.093], [2.446, 10.055, 9.003], [5.211, 4.598, 13.296], [7.099, 10.03, 10.341], [6.163, 3.412, 6.562], [1.375, 8.033, 5.558], [8.634, 9.296, 12.249], [6.913, 6.509, 10.195], [10.393, 7.212, 12.103], [8.824, 4.387, 7.38], [4.73, 1.585, 14.758], [4.815, 2.372, 11.386], [7.292, 1.156, 8.205], [0.951, 5.289, 10.748], [5.41, 6.345, 6.069], [4.306, 6.987, 10.0], [6.736, 7.254, 5.759], [0.161, 9.819, 10.481], [0.376, 8.959, 7.81], [8.032, 5.595, 8.06], [9.531, 3.603, 8.62], [0.558, 3.048, 8.642], [3.46, 4.846, 8.641], [6.916, 9.828, 6.358], [5.544, 3.106, 12.671], [5.804, 1.72, 10.31], [0.179, 8.973, 6.212], [4.008, 6.889, 5.375], [3.392, 2.081, 8.663], [5.607, 4.732, 5.745], [0.738, 3.831, 11.407], [7.649, 8.38, 6.55], [3.836, 6.4, 8.518], [9.908, 4.815, 6.24], [5.872, 1.86, 6.096], [10.132, 9.955, 12.035], [5.21, 6.528, 7.667], [1.432, 7.718, 9.917], [8.967, 2.203, 12.112], [7.77, 8.082, 8.161], [5.584, 6.881, 11.032], [9.497, 6.857, 9.729], [9.162, 8.438, 5.913], [3.307, 0.58, 8.04], [8.035, 6.801, 9.092], [10.068, 1.042, 12.37], [9.71, 3.626, 11.92], [0.934, 4.253, 6.134], [3.774, 1.263, 11.846], [4.21, 3.451, 8.926], [7.182, 1.064, 9.831], [6.45, 0.049, 12.976], [1.093, 9.181, 9.273], [7.053, 9.482, 11.873], [0.987, 2.714, 5.513], [4.248, 3.612, 10.544], [1.383, 4.032, 7.664], [1.86, 5.415, 5.501], [4.829, 0.07, 7.789], [1.059, 2.842, 10.154], [8.318, 1.848, 10.657], [2.594, 0.757, 6.585], [7.766, 3.491, 6.581], [7.983, 2.234, 13.402], [0.278, 0.039, 5.705], [2.464, 6.873, 5.971], [6.013, 8.233, 11.852], [0.528, 1.597, 7.894], [0.322, 6.766, 10.632], [1.073, 1.298, 6.364], [1.694, 3.522, 12.678], [7.817, 6.745, 18.806], [9.347, 5.198, 19.305], [2.498, 8.76, 23.205], [1.027, 8.763, 21.811], [2.577, 0.027, 19.633], [8.998, 8.771, 21.604], [2.5, 1.758, 23.204], [8.983, 8.534, 19.495], [9.929, 10.427, 19.894], [4.127, 3.666, 16.581], [1.352, 0.011, 23.625], [5.74, 5.577, 17.508], [2.499, 5.256, 23.202], [10.416, 3.509, 22.089], [10.38, 3.558, 20.032], [7.752, 5.261, 23.189], [3.797, 7.008, 23.574], [5.162, 7.01, 22.099], [3.82, 1.752, 19.484], [3.796, 0.009, 23.58], [2.43, 8.174, 18.391], [0.038, 1.547, 18.069], [5.26, 8.94, 17.826], [8.999, 1.76, 21.607], [3.726, 4.625, 14.024], [1.03, 5.258, 21.806], [5.16, 0.01, 22.101], [5.998, 5.14, 19.443], [1.943, 8.511, 15.412], [5.079, 0.031, 19.949], [2.37, 2.586, 18.353], [3.744, 8.764, 21.619], [7.66, 4.102, 19.606], [7.347, 1.375, 18.839], [4.936, 3.494, 19.901], [7.012, 0.706, 15.844], [6.274, 8.761, 21.805], [5.163, 3.509, 22.098], [6.467, 7.489, 17.114], [7.854, 9.21, 17.884], [6.276, 1.758, 21.812], [2.759, 6.018, 16.034], [10.417, 7.01, 22.087], [4.0, 8.791, 19.473], [9.049, 7.013, 23.557], [6.606, 0.008, 23.623], [7.751, 8.761, 23.19], [9.002, 5.262, 21.604], [0.767, 7.36, 13.834], [1.352, 3.51, 23.625], [9.047, 0.013, 23.567], [3.748, 1.757, 21.618], [6.03, 4.798, 14.675], [1.059, 10.323, 18.406], [10.373, 8.651, 17.948], [7.754, 1.759, 23.194], [10.414, 0.013, 22.092], [3.796, 3.506, 23.574], [6.347, 0.257, 17.66], [9.07, 2.057, 19.371], [6.276, 5.261, 21.804], [6.607, 3.514, 23.62], [1.354, 7.007, 23.62], [5.085, 7.03, 19.935], [9.047, 3.512, 23.56], [1.41, 7.011, 17.091], [3.748, 5.256, 21.618], [3.203, 1.913, 16.226], [1.03, 1.761, 21.81], [6.608, 7.012, 23.618], [2.011, 0.279, 16.751], [4.617, 5.188, 15.903], [3.689, 0.604, 13.482], [0.54, 5.373, 14.22], [7.678, 7.959, 15.663], [1.472, 3.256, 15.929], [0.636, 9.42, 13.24], [1.154, 10.267, 15.004], [6.573, 1.364, 14.222], [4.562, 1.217, 17.641], [5.332, 5.752, 12.18], [2.653, 7.068, 13.349], [9.176, 8.75, 16.315], [0.737, 3.404, 17.657], [1.864, 4.289, 14.313], [9.906, 10.171, 15.579], [2.212, 1.152, 14.426], [10.297, 7.346, 15.777], [3.58, 7.9, 14.655], [9.377, 3.645, 17.812], [4.065, 9.408, 13.94], [10.158, 7.006, 19.992], [0.697, 5.341, 18.017], [5.025, 7.209, 15.65]]}, "structure_after_r2SCAN": {"cell_angstrom": [10.5, 10.5, 29.0], "elements": "O O Si O Si O Si O O O O Si O Si O O Si O O O O O O Si O O O O Si O O O Si Si Si O O Si O O Si O Si O O Si Si O O Si O Si Si O Si Si O O O O O O O O O O O Si O O Si Si O O Hf Hf O O O Hf Hf O O O O Hf Hf O Hf O Hf Hf O O O O O O O Hf Hf O O O O O O O O O Hf Hf O O O Hf Hf O O Hf O Hf O O O O Hf O Hf Hf O Hf Hf O O O O O Hf O Hf O O O Ti Ga O O O O Ga Ti O O O Ti Ti Ti O O O Ti O O O O O", "tags": "00001100111011010101000000110000100001011011001110101111010001100100101011122122111212212221211121221111211112211212122221222111222112221212122111111111111111111111111", "positions_angstrom": [[2.664, 7.051, 7.591], [5.564, 3.476, 8.063], [6.219, 0.589, 7.093], [2.446, 10.055, 9.003], [5.246, 4.636, 13.262], [7.191, 10.048, 10.335], [6.163, 3.412, 6.562], [1.375, 8.033, 5.558], [8.716, 9.275, 12.255], [6.909, 6.509, 10.182], [10.55, 7.234, 12.126], [8.824, 4.387, 7.38], [4.881, 1.723, 14.735], [4.877, 2.39, 11.362], [7.292, 1.156, 8.205], [0.981, 5.298, 10.689], [5.41, 6.345, 6.069], [4.309, 7.017, 9.992], [6.736, 7.254, 5.759], [0.18, 9.844, 10.47], [0.376, 8.959, 7.81], [8.032, 5.595, 8.06], [9.531, 3.603, 8.62], [0.558, 3.048, 8.642], [3.46, 4.846, 8.641], [6.916, 9.828, 6.358], [5.585, 3.154, 12.636], [5.883, 1.76, 10.301], [0.179, 8.973, 6.212], [4.008, 6.889, 5.375], [3.392, 2.081, 8.663], [5.607, 4.732, 5.745], [0.793, 3.841, 11.341], [7.649, 8.38, 6.55], [3.836, 6.4, 8.518], [9.908, 4.815, 6.24], [5.872, 1.86, 6.096], [10.199, 9.974, 12.035], [5.21, 6.528, 7.667], [1.439, 7.73, 9.889], [9.028, 2.238, 12.092], [7.77, 8.082, 8.161], [5.595, 6.919, 11.016], [9.481, 6.869, 9.785], [9.162, 8.438, 5.913], [3.307, 0.58, 8.04], [8.041, 6.801, 9.091], [10.093, 1.056, 12.387], [9.792, 3.652, 11.92], [0.934, 4.253, 6.134], [3.878, 1.243, 11.82], [4.21, 3.451, 8.926], [7.245, 1.081, 9.825], [6.571, 0.111, 12.927], [1.095, 9.192, 9.261], [7.141, 9.492, 11.861], [0.987, 2.714, 5.513], [4.259, 3.61, 10.536], [1.383, 4.032, 7.664], [1.86, 5.415, 5.501], [4.829, 0.07, 7.789], [1.079, 2.816, 10.127], [8.387, 1.874, 10.642], [2.594, 0.757, 6.585], [7.766, 3.491, 6.581], [8.048, 2.353, 13.379], [0.278, 0.039, 5.705], [2.464, 6.873, 5.971], [6.071, 8.265, 11.834], [0.528, 1.597, 7.894], [0.347, 6.78, 10.624], [1.073, 1.298, 6.364], [1.819, 3.452, 12.518], [8.067, 6.796, 18.773], [9.656, 5.395, 19.227], [2.821, 8.947, 23.111], [1.351, 8.95, 21.718], [2.9, 0.228, 19.572], [9.321, 8.958, 21.51], [2.823, 1.945, 23.11], [9.268, 8.732, 19.412], [10.266, 10.518, 19.845], [4.284, 3.821, 16.598], [1.675, 0.199, 23.532], [5.993, 5.687, 17.447], [2.822, 5.443, 23.108], [10.739, 3.697, 21.995], [10.716, 3.762, 19.939], [8.076, 5.449, 23.095], [4.12, 7.196, 23.481], [5.485, 7.198, 22.005], [4.13, 1.954, 19.403], [4.119, 0.196, 23.486], [2.609, 8.419, 18.412], [0.27, 1.75, 18.083], [5.438, 9.048, 17.7], [9.322, 1.948, 21.513], [3.762, 4.653, 14.023], [1.354, 5.446, 21.712], [5.483, 0.198, 22.008], [6.355, 5.327, 19.376], [2.121, 8.677, 15.398], [5.399, 0.183, 19.836], [2.626, 2.736, 18.358], [4.068, 8.952, 21.525], [7.991, 4.173, 19.58], [7.669, 1.384, 18.763], [5.275, 3.676, 19.816], [7.175, 0.741, 15.785], [6.597, 8.949, 21.712], [5.486, 3.697, 22.005], [6.696, 7.6, 17.025], [8.039, 9.252, 17.822], [6.599, 1.946, 21.718], [3.112, 6.369, 16.146], [10.74, 7.198, 21.994], [4.26, 8.97, 19.396], [9.372, 7.201, 23.463], [6.929, 0.196, 23.53], [8.074, 8.949, 23.097], [9.325, 5.45, 21.51], [1.026, 7.437, 13.798], [1.675, 3.698, 23.532], [9.37, 0.2, 23.473], [4.071, 1.944, 21.524], [6.101, 4.85, 14.61], [1.336, 10.507, 18.406], [10.612, 8.849, 17.836], [8.077, 1.947, 23.101], [10.737, 0.2, 21.998], [4.119, 3.693, 23.481], [6.557, 0.332, 17.619], [9.237, 2.349, 19.289], [6.599, 5.449, 21.711], [6.93, 3.701, 23.526], [1.678, 7.195, 23.526], [5.394, 7.209, 19.847], [9.37, 3.699, 23.466], [1.63, 7.238, 17.092], [4.071, 5.444, 21.525], [3.417, 2.044, 16.204], [1.353, 1.949, 21.716], [6.931, 7.2, 23.525], [2.19, 0.442, 16.696], [4.803, 5.327, 15.908], [3.836, 0.697, 13.49], [0.905, 5.434, 14.169], [7.93, 8.03, 15.586], [1.672, 3.337, 15.952], [0.773, 9.484, 13.202], [1.319, 10.406, 14.955], [6.702, 1.412, 14.189], [4.821, 1.374, 17.568], [5.337, 5.786, 12.152], [2.939, 7.268, 13.36], [9.406, 8.856, 16.219], [0.987, 3.55, 17.678], [1.978, 4.11, 14.176], [10.057, 10.31, 15.48], [2.344, 1.33, 14.369], [10.531, 7.441, 15.711], [3.808, 8.034, 14.732], [9.619, 3.848, 17.747], [4.303, 9.59, 14.118], [10.451, 7.215, 19.894], [0.946, 5.531, 17.958], [5.354, 7.302, 15.535]]}, "run_times": ["melt and quench of 2 cells with the learned potential PET-MAD, 64 runs (167 atoms): 2,525 to 5,817 s each on 4 vCPUs (AMD EPYC, Intel Xeon).", "r²SCAN relaxation, 128 runs (167 atoms): 104 to 1,191 s each on 16 vCPUs (AMD EPYC, Intel Xeon).", "HSE06 single point, 4 runs (167 atoms): 773 to 1,158 s each on 16 vCPUs (Intel Xeon)."]}